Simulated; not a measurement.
{"material": "Ge/Si₀.₂₈₁₂₅Ge₀.₅₉₃₇₅Sn₀.₁₂₅ on Ge(001)", "family": "junctions of silicon, germanium and tin", "design": {"substrate": "Ge", "face": "001", "first": "Ge", "second": "Si0.28125Ge0.59375Sn0.125"}, "junction": "Ge/Si₀.₂₈₁₂₅Ge₀.₅₉₃₇₅Sn₀.₁₂₅ on Ge(001)", "substrate": "Ge", "face": "001", "method": "VASP. Each layer is strained to the substrate's lattice and relaxed in r²SCAN+rVV10. Its band edges are HSE06's, plus the shift that spin–orbit coupling gives the valence edge in r²SCAN. A superlattice of the two, relaxed in r²SCAN, lines them up. An alloy's conduction edge is the centre of its lowest unfolded valley. Its valence edge comes from the centre of its cell's three top levels, split again by the standard three-band formula, with its parents' calculated splitting under this strain and the cell's own strength of spin–orbit coupling.", "check_against_measurements": {"summary": "Against 19 measured junctions on (001), the barrier for holes missed by 0.10 eV on average, which passed narrowly. Most were measured by only one laboratory each, 17 have pure silicon as one side, and only three differ in tin, by up to 10%. The four barriers for electrons all join silicon to alloys with at most 35% germanium, so those in germanium-rich or tin alloys are unchecked, as are junctions of germanium with its tin alloys, the (110) face and the gaps.", "properties": {"barrier for holes": {"bar": "met", "least_change_taken_as_resolved": "0.2 eV"}, "barrier for electrons": {"bar": "missed, with only four measured junctions against the six needed, though those were 0.05 eV off on average", "least_change_taken_as_resolved": "0.2 eV"}}}, "limits": "The atoms are at rest and the interfaces abrupt. Each layer is taken as coherent and uniform, whether or not it could be grown so. This method's gaps are mostly too small, by up to about 0.3 eV in cubic III–V compounds, 0.5 in cubic II–VI ones and 0.9 in ZnO, so it can close a narrow gap that is really open. Against the centre of the top levels in cells of 256 atoms, in r²SCAN without spin–orbit coupling, an alloy's valence edge was mostly within 0.04 eV, but up to 0.12 too low in alloys of very unlike anions, whose highest, partly localised level lay up to 0.18 above it. The small cell also mixes the valleys, so the conduction edge can lie 0.3 eV above the cell's lowest level, and is then uncertain by about 0.1.", "definition": "A barrier is the step in energy that a carrier meets in passing from the first layer into the second, as the mean of the superlattice's two interfaces. For electrons it is the second layer's conduction edge less the first's, and for holes the first layer's valence edge less the second's.", "barriers_eV": {"HSE06": {"electrons": 0.019, "holes": 0.029}, "HSE06 with spin–orbit coupling": {"electrons": 0.019, "holes": 0.028}}, "alignment_as_calculated": "of type I, with both carriers in the first layer, though its smaller barrier is near enough to zero for the method's error to change the type", "first_layer": {"material": "Ge", "cell": "four atoms", "unstrained_a_by_Vegards_law_A": 5.65, "mean_strain_in_plane_percent": 0.0, "strain_along_growth_axis_percent": 0.0, "mean_tensile_stress_in_plane_GPa": -0.0, "mean_bond_lengths_A": {"Ge–Ge": 2.447}, "band_gap_eV": {"HSE06": 0.812, "HSE06 with spin–orbit coupling": 0.716}, "HSE06_valleys_above_conduction_edge_eV": {"L": [-0.0, -0.0, 0.0, 0.0], "Γ": [0.09], "Δ": [0.24, 0.24, 0.24], "X": [0.44, 0.44, 0.44]}, "r2SCAN_splitting_of_top_two_valence_bands_eV": 0.0, "structure_before_relaxing": {"cell_A": [[3.995, 0.0, 0.0], [0.0, 3.995, 0.0], [0.0, 0.0, 5.65]], "symbols": ["Ge", "Ge", "Ge", "Ge"], "positions_A": [[0.0, 0.0, 0.706], [1.998, 0.0, 2.119], [1.998, 1.998, 3.531], [0.0, 1.998, 4.944]]}, "structure_after_relaxing": {"cell_A": [[3.995, 0.0, 0.0], [0.0, 3.995, 0.0], [0.0, 0.0, 5.65]], "symbols": ["Ge", "Ge", "Ge", "Ge"], "positions_A": [[0.0, 0.0, 0.706], [1.998, 0.0, 2.119], [1.998, 1.998, 3.531], [0.0, 1.998, 4.944]]}}, "second_layer": {"material": "Si0.28125Ge0.59375Sn0.125", "cell": "one special quasirandom structure of 32 atoms", "unstrained_a_by_Vegards_law_A": 5.699, "mean_strain_in_plane_percent": -0.86, "strain_along_growth_axis_percent": 0.51, "mean_tensile_stress_in_plane_GPa": -1.1, "mean_bond_lengths_A": {"Ge–Ge": 2.453, "Ge–Sn": 2.577, "Si–Ge": 2.405, "Si–Si": 2.379, "Si–Sn": 2.557, "Sn–Sn": 2.705}, "band_gap_eV": {"HSE06": 0.859, "HSE06 with spin–orbit coupling": 0.763}, "HSE06_valleys_above_conduction_edge_eV": {"Δ": [0.01, 0.0, 0.05], "X": [0.05, 0.03, 0.14], "L": [0.07, 0.08, 0.07, 0.1], "Γ": [0.49]}, "splitting_of_top_two_valence_bands_from_its_parents_under_this_strain_eV": 0.071, "small_cells_own_highest_level_above_the_valence_edge_eV": 0.063, "structure_before_relaxing": {"cell_A": [[7.99, 0.0, 0.0], [0.0, 7.99, 0.0], [0.0, 0.0, 11.491]], "symbols": ["Sn", "Si", "Ge", "Sn", "Si", "Ge", "Ge", "Ge", "Sn", "Ge", "Ge", "Ge", "Sn", "Ge", "Si", "Ge", "Ge", "Si", "Ge", "Ge", "Ge", "Si", "Ge", "Ge", "Ge", "Si", "Si", "Si", "Ge", "Ge", "Si", "Ge"], "positions_A": [[0.0, 0.0, 0.718], [1.998, 0.0, 2.155], [1.998, 1.998, 3.591], [0.0, 1.998, 5.027], [0.0, 0.0, 6.464], [1.998, 0.0, 7.9], [1.998, 1.998, 9.336], [0.0, 1.998, 10.773], [0.0, 3.995, 0.718], [1.998, 3.995, 2.155], [1.998, 5.993, 3.591], [0.0, 5.993, 5.027], [0.0, 3.995, 6.464], [1.998, 3.995, 7.9], [1.998, 5.993, 9.336], [0.0, 5.993, 10.773], [3.995, 0.0, 0.718], [5.993, 0.0, 2.155], [5.993, 1.998, 3.591], [3.995, 1.998, 5.027], [3.995, 0.0, 6.464], [5.993, 0.0, 7.9], [5.993, 1.998, 9.336], [3.995, 1.998, 10.773], [3.995, 3.995, 0.718], [5.993, 3.995, 2.155], [5.993, 5.993, 3.591], [3.995, 5.993, 5.027], [3.995, 3.995, 6.464], [5.993, 3.995, 7.9], [5.993, 5.993, 9.336], [3.995, 5.993, 10.773]]}, "structure_after_relaxing": {"cell_A": [[7.99, 0.0, 0.0], [0.0, 7.99, 0.0], [0.0, 0.0, 11.456]], "symbols": ["Sn", "Si", "Ge", "Sn", "Si", "Ge", "Ge", "Ge", "Sn", "Ge", "Ge", "Ge", "Sn", "Ge", "Si", "Ge", "Ge", "Si", "Ge", "Ge", "Ge", "Si", "Ge", "Ge", "Ge", "Si", "Si", "Si", "Ge", "Ge", "Si", "Ge"], "positions_A": [[-0.003, -0.02, 0.756], [2.124, -0.021, 2.184], [2.132, 1.957, 3.52], [-0.009, 1.883, 4.954], [-0.037, -0.102, 6.532], [2.008, -0.058, 7.858], [2.049, 1.971, 9.288], [-0.011, 1.988, 10.598], [-0.038, 4.019, 0.72], [2.095, 4.025, 2.2], [2.066, 6.045, 3.624], [-0.041, 6.108, 4.934], [0.001, 4.087, 6.522], [2.13, 4.037, 7.964], [2.058, 6.009, 9.308], [-0.005, 6.007, 10.535], [4.001, -0.032, 0.741], [5.867, -0.044, 2.206], [5.86, 1.991, 3.488], [4.008, 1.991, 5.056], [4.03, -0.039, 6.441], [5.98, -0.056, 7.864], [5.944, 1.939, 9.257], [4.01, 1.968, 10.785], [4.027, 4.029, 0.71], [5.883, 4.053, 2.225], [5.916, 6.018, 3.596], [4.027, 6.004, 5.029], [4.004, 4.035, 6.42], [5.869, 4.032, 7.97], [5.935, 6.035, 9.282], [4.004, 6.024, 10.725]]}}, "superlattice_before_relaxing": {"cell_A": [[7.99, 0.0, 0.0], [0.0, 7.99, 0.0], [0.0, 0.0, 34.134]], "symbols": ["Ge", "Ge", "Ge", "Ge", "Ge", "Ge", "Ge", "Ge", "Ge", "Ge", "Ge", "Ge", "Ge", "Ge", "Ge", "Ge", "Ge", "Ge", "Ge", "Ge", "Ge", "Ge", "Ge", "Ge", "Ge", "Ge", "Ge", "Ge", "Ge", "Ge", "Ge", "Ge", "Ge", "Ge", "Ge", "Ge", "Ge", "Ge", "Ge", "Ge", "Ge", "Ge", "Ge", "Ge", "Ge", "Ge", "Ge", "Ge", "Sn", "Si", "Ge", "Sn", "Si", "Ge", "Ge", "Ge", "Sn", "Ge", "Ge", "Ge", "Sn", "Ge", "Si", "Ge", "Ge", "Si", "Ge", "Ge", "Ge", "Si", "Ge", "Ge", "Ge", "Si", "Si", "Si", "Ge", "Ge", "Si", "Ge", "Sn", "Si", "Ge", "Sn", "Sn", "Ge", "Ge", "Ge", "Ge", "Si", "Ge", "Ge", "Ge", "Si", "Si", "Si"], "positions_A": [[7.99, 7.99, 0.706], [1.998, 7.99, 2.119], [1.998, 1.998, 3.531], [7.99, 1.998, 4.944], [7.99, 7.99, 6.356], [1.998, 7.99, 7.769], [1.998, 1.998, 9.181], [7.99, 1.998, 10.594], [7.99, 7.99, 12.006], [1.998, 7.99, 13.419], [1.998, 1.998, 14.831], [7.99, 1.998, 16.244], [7.99, 3.995, 0.706], [1.998, 3.995, 2.119], [1.998, 5.993, 3.531], [7.99, 5.993, 4.944], [7.99, 3.995, 6.356], [1.998, 3.995, 7.769], [1.998, 5.993, 9.181], [7.99, 5.993, 10.594], [7.99, 3.995, 12.006], [1.998, 3.995, 13.419], [1.998, 5.993, 14.831], [7.99, 5.993, 16.244], [3.995, 7.99, 0.706], [5.993, 7.99, 2.119], [5.993, 1.998, 3.531], [3.995, 1.998, 4.944], [3.995, 7.99, 6.356], [5.993, 7.99, 7.769], [5.993, 1.998, 9.181], [3.995, 1.998, 10.594], [3.995, 7.99, 12.006], [5.993, 7.99, 13.419], [5.993, 1.998, 14.831], [3.995, 1.998, 16.244], [3.995, 3.995, 0.706], [5.993, 3.995, 2.119], [5.993, 5.993, 3.531], [3.995, 5.993, 4.944], [3.995, 3.995, 6.356], [5.993, 3.995, 7.769], [5.993, 5.993, 9.181], [3.995, 5.993, 10.594], [3.995, 3.995, 12.006], [5.993, 3.995, 13.419], [5.993, 5.993, 14.831], [3.995, 5.993, 16.244], [7.987, 7.971, 17.706], [2.124, 7.969, 19.134], [2.132, 1.957, 20.47], [7.982, 1.883, 21.904], [7.953, 7.888, 23.482], [2.008, 7.933, 24.808], [2.049, 1.971, 26.238], [7.979, 1.988, 27.548], [7.953, 4.019, 17.67], [2.095, 4.025, 19.15], [2.066, 6.045, 20.574], [7.95, 6.108, 21.884], [0.001, 4.087, 23.472], [2.13, 4.037, 24.914], [2.058, 6.009, 26.258], [7.985, 6.007, 27.485], [4.001, 7.958, 17.691], [5.867, 7.946, 19.156], [5.86, 1.991, 20.438], [4.008, 1.991, 22.006], [4.03, 7.951, 23.391], [5.98, 7.935, 24.814], [5.944, 1.939, 26.207], [4.01, 1.968, 27.735], [4.027, 4.029, 17.66], [5.883, 4.053, 19.175], [5.916, 6.018, 20.546], [4.027, 6.004, 21.979], [4.004, 4.035, 23.37], [5.869, 4.032, 24.92], [5.935, 6.035, 26.232], [4.004, 6.024, 27.675], [7.987, 7.971, 29.162], [2.124, 7.969, 30.59], [2.132, 1.957, 31.926], [7.982, 1.883, 33.36], [7.953, 4.019, 29.125], [2.095, 4.025, 30.606], [2.066, 6.045, 32.03], [7.95, 6.108, 33.34], [4.001, 7.958, 29.147], [5.867, 7.946, 30.611], [5.86, 1.991, 31.894], [4.008, 1.991, 33.461], [4.027, 4.029, 29.116], [5.883, 4.053, 30.631], [5.916, 6.018, 32.001], [4.027, 6.004, 33.434]]}, "superlattice_after_relaxing": {"cell_A": [[7.99, 0.0, 0.0], [0.0, 7.99, 0.0], [0.0, 0.0, 34.134]], "symbols": ["Ge", "Ge", "Ge", "Ge", "Ge", "Ge", "Ge", "Ge", "Ge", "Ge", "Ge", "Ge", "Ge", "Ge", "Ge", "Ge", "Ge", "Ge", "Ge", "Ge", "Ge", "Ge", "Ge", "Ge", "Ge", "Ge", "Ge", "Ge", "Ge", "Ge", "Ge", "Ge", "Ge", "Ge", "Ge", "Ge", "Ge", "Ge", "Ge", "Ge", "Ge", "Ge", "Ge", "Ge", "Ge", "Ge", "Ge", "Ge", "Sn", "Si", "Ge", "Sn", "Si", "Ge", "Ge", "Ge", "Sn", "Ge", "Ge", "Ge", "Sn", "Ge", "Si", "Ge", "Ge", "Si", "Ge", "Ge", "Ge", "Si", "Ge", "Ge", "Ge", "Si", "Si", "Si", "Ge", "Ge", "Si", "Ge", "Sn", "Si", "Ge", "Sn", "Sn", "Ge", "Ge", "Ge", "Ge", "Si", "Ge", "Ge", "Ge", "Si", "Si", "Si"], "positions_A": [[7.978, 7.9, 0.735], [2.012, 7.961, 2.101], [1.998, 1.998, 3.485], [7.993, 1.999, 4.91], [7.991, 7.996, 6.332], [1.988, 7.997, 7.754], [1.985, 1.998, 9.168], [7.991, 1.997, 10.593], [7.993, 7.996, 12.013], [2.024, 8.0, 13.404], [2.034, 2.005, 14.83], [7.98, 1.993, 16.15], [7.984, 4.088, 0.732], [2.012, 4.027, 2.104], [2.018, 5.994, 3.548], [7.991, 5.994, 4.931], [7.991, 3.991, 6.333], [1.987, 3.99, 7.756], [1.987, 5.994, 9.161], [7.991, 5.996, 10.594], [7.991, 3.992, 12.005], [2.019, 3.99, 13.394], [2.027, 5.99, 14.795], [7.988, 6.002, 16.126], [4.007, 7.955, 0.674], [5.977, 7.967, 2.126], [5.99, 2.001, 3.504], [3.99, 1.999, 4.918], [3.993, 8.003, 6.354], [6.0, 7.997, 7.753], [6.003, 1.997, 9.169], [3.994, 2.0, 10.555], [3.991, 7.995, 11.959], [5.965, 7.998, 13.388], [5.956, 1.999, 14.809], [4.006, 2.009, 16.307], [4.001, 4.031, 0.67], [5.977, 4.02, 2.118], [5.971, 5.991, 3.555], [3.993, 5.991, 4.975], [3.992, 3.982, 6.357], [6.001, 3.99, 7.755], [6.002, 5.995, 9.162], [3.993, 5.994, 10.556], [3.994, 3.995, 11.961], [5.971, 3.993, 13.39], [5.965, 5.996, 14.786], [4.0, 5.985, 16.248], [7.985, 7.981, 17.763], [2.139, 7.973, 19.156], [2.14, 1.95, 20.507], [7.981, 1.878, 21.925], [7.953, 7.889, 23.503], [2.004, 7.932, 24.825], [2.049, 1.966, 26.253], [7.98, 1.985, 27.559], [7.956, 4.009, 17.737], [2.096, 4.024, 19.208], [2.071, 6.054, 20.606], [7.949, 6.115, 21.906], [0.003, 4.087, 23.487], [2.129, 4.038, 24.936], [2.056, 6.012, 26.272], [7.985, 6.005, 27.495], [4.002, 7.96, 17.682], [5.851, 7.948, 19.18], [5.851, 1.986, 20.473], [4.008, 1.989, 22.043], [4.031, 7.949, 23.419], [5.983, 7.933, 24.83], [5.946, 1.933, 26.221], [4.013, 1.954, 27.745], [4.022, 4.031, 17.724], [5.881, 4.052, 19.224], [5.911, 6.023, 20.576], [4.027, 6.006, 22.009], [4.005, 4.037, 23.397], [5.873, 4.032, 24.94], [5.938, 6.039, 26.244], [4.006, 6.036, 27.681], [7.989, 7.967, 29.166], [2.107, 7.962, 30.613], [2.124, 1.977, 31.91], [7.985, 1.998, 33.362], [7.951, 4.018, 29.127], [2.11, 4.023, 30.574], [2.061, 6.012, 32.026], [7.955, 5.993, 33.357], [4.003, 7.954, 29.183], [5.887, 7.939, 30.635], [5.867, 2.004, 31.889], [4.002, 1.996, 33.431], [4.033, 4.029, 29.09], [5.872, 4.05, 30.612], [5.924, 5.99, 32.003], [4.025, 5.994, 33.417]]}, "run_times": ["r²SCAN+rVV10 relaxation of a strained layer in VASP, 2 runs (4 to 32 atoms): 76 to 1,858 s each on 16 vCPUs (AMD EPYC, Intel Xeon).", "r²SCAN and HSE06 levels of a strained layer in VASP, 2 runs (4 to 32 atoms): 237 to 2,880 s each on 16 vCPUs (AMD EPYC, Intel Xeon).", "r²SCAN levels of a strained layer, without and with spin–orbit coupling, in VASP, 2 runs (4 to 32 atoms): 44 to 701 s each on 16 vCPUs (AMD EPYC).", "r²SCAN relaxation of the superlattice in VASP (96 atoms): 2,372 s on 60 vCPUs (AMD EPYC)."]}